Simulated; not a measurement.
{"formula": "CuPN2", "space_group": "I-42d", "property": "point defect", "of": {"defect": "C on N's site"}, "method": {"name": "HSE06 supercell at one k-point, with the atoms held where r²SCAN left them after a search in PBEsol, and corrected for its size", "program": "VASP 6.6.1, with our DFT code for the band gap and the permittivities, and pydefect 0.10.1 for the correction", "known_error": "Only two deep acceptors' levels were checked, which were 0.06 and 0.13 eV deeper than measured."}, "notes": ["Charges from +1 to −1 were calculated, in a supercell of 96 atoms whose images lie 9.9 Å apart. There, at one mean-value k-point, away from Γ, VASP relaxed six defect structures with PBEsol, and then, with r²SCAN, the best at each charge that the defect held. A relaxation stops, often at its first step in the second functional, once it is predicted to gain under 4 meV more in the first or 8 meV in the second, and that gain is counted. One that runs out of steps may have up to 50 meV left. The size correction (after Kumagai and Oba) uses a static permittivity of 10.3 to 10.4 by axis.", "Only the nearest neighbours are listed, so longer bonds may be left out.", "The remaining notes are on the crystal's structure and ground state.", "The gap in r²SCAN is typically 20 to 30% too narrow, by our tests."], "caution": "Some of these results are doubtful; see the notes after them.", "structure": {"cell": {"a": 4.461, "c": 7.692}, "sites": [["Cu", "4a", 0, 0, 0], ["P", "4b", 0, 0, 0.5], ["N", "8d", 0.3341, 0.25, 0.125]], "relaxed_in": "r²SCAN", "starting_structure": "a calculated one from the Materials Project"}, "values": {"host_band_gap_eV": 3.29, "stable_charges": [0, -1], "transition_levels": [{"charges": "0/-1", "above_valence_band_eV": 1.19, "below_conduction_band_eV": 2.1}]}, "ground_state": {"method": "r²SCAN", "program": "our DFT code", "energy_above_hull_meV_per_atom": 16, "magnetic_order": "none"}, "notes_on_the_results": {"notes": ["VASP then ran HSE06 on three of the defect's structures and on the perfect cell, with the atoms held. Those are the states that were stable in r²SCAN or might become so, and the hybrid hasn't tested any other charge. The valence-band top is the perfect cell's highest level, moved by r²SCAN's step from its k-point to the true top, and the gap of 3.3 eV is HSE06's by our DFT code.", "As the Fermi level rises through the gap, the defect's charge goes from 0 to −1. (0/−1) lies 1.19 eV above the valence-band top and 2.10 eV below the conduction-band bottom. No positive state was found to be stable in the gap.", "Counting from the valence-band top, the study from r²SCAN's energies, in the same gap, has (0/−1) at 1.63 eV.", "At a charge of −1, it has 2 P at 1.67 Å and 2 Cu at 1.98 Å, where N had 2 P at 1.65 Å and 2 Cu at 2.09 Å. At a charge of 0, with one unpaired electron and 79% of the atoms' spin on two Cu and one C, it has 2 P at 1.70 Å and 2 Cu at 1.94 Å, where N had 2 P at 1.65 Å and 2 Cu at 2.09 Å.", "HSE06 often makes so wide a gap too narrow, by a few tenths of an eV or, in the widest, by over 2 eV, so levels may lie further from one edge or both than is given, and one just inside the true gap may be missed."]}, "run_times": {"this_property": ["Our DFT code, r²SCAN single point (8 atoms, 5×5×5 k-mesh): 5 s on 4 vCPUs (AMD EPYC).", "Our DFT code, HSE06 single point with band energies (8 atoms, 5×5×5 k-mesh, bands at 2 k-points): 12 s on 16 vCPUs (AMD EPYC).", "Our DFT code, r²SCAN single point with band energies (8 atoms, 245 k-points, bands at 4 k-points): 7 s on 4 vCPUs (AMD EPYC).", "Our DFT code, r²SCAN DFPT Γ-point phonons, permittivity and Born charges with their ground state (8 atoms, 200 k-points, further k-points of its own for the field's response): 14 s on 16 vCPUs (AMD EPYC).", "pydefect, finite-size charge corrections, 12 runs: 2 to 5 s each on 4 vCPUs (AMD EPYC), summing to 37 s.", "Its runs, timed or not, include those on the perfect crystal, and the semilocal search for the defect's structures."]}}